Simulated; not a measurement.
{"formula": "ZrCr3Ge2", "space_group": "P6_3/mmc", "property": "orbital make-up of the electronic states", "method": {"name": "r²SCAN, with Löwdin's projections of the states", "program": "our DFT code", "known_error": "In our tests on 61 crystals, our DFT code and VASP agreed within 0.05 eV on a centre and 1 point on a share nine times in ten, but another choice of orbitals often changes a share by 10 to 60% of itself, and typically moves a centre by 0.1 eV, or by 0.3 for an early metal's d and 0.7 for a metal's p."}, "notes": ["Our DFT code projects the states on free atoms' orbitals, made orthogonal by Löwdin's method, and our own script averages over energy, so counts and shares are approximate.", "A shell's centre is the mean energy of the middle 80% of its filled states, over all its element's atoms, and its marks are the means around their 10% and 90% points. Its count includes its share of the bonds, so a formally empty shell has one too.", "Energies are from the Fermi level, and states are counted down to −17 eV. A shell may have gaps between its marks, so its centre is a mean and needn't be a level. Weight in a distant band can pull a mark far out, and the centre too.", "Densities of states are of both spins, and are converged to about 5%, except beside narrow peaks and in dips. Those at the Fermi level are averaged over about 0.1 eV, so beside a steep edge they take in its tail.", "The rest of the states lies in shells that aren't named, such as most elements' outer s, or in no orbital, as between the atoms. Most metals' empty p shells aren't projected on, so their neighbours' counts and shares take in part of that weight.", "The remaining notes are on the crystal's structure and ground state.", "r²SCAN puts the magnetic metals Cr, Fe and Co too low in energy beside many of their compounds, so one that has been made can seem unstable, most of all where that element is among its competing phases.", "r²SCAN can give a metal moments that are too large, or that the real one lacks, and can choose the wrong order.", "r²SCAN's large moments on Cr made several metals' volumes over 5% too large in our tests."], "structure": {"cell": {"a": 4.112, "c": 12.822}, "sites": [["Zr", "2b", 0, 0, 0.25], ["Cr", "2a", 0, 0, 0], ["Cr", "4f", "1/3", "2/3", 0.0707], ["Ge", "4f", "1/3", "2/3", 0.6301]], "relaxed_in": "r²SCAN", "starting_structure": "a guess, made by putting other elements into a known structure and scaling its cell"}, "values": {"filled_shells": {"Zr 4d": {"electrons_per_atom": 3.1, "centre_eV": -2.6, "lower_mark_eV": -6.7, "upper_mark_eV": -0.8}, "Cr 3d": {"electrons_per_atom": 5.1, "centre_eV": -2.48, "lower_mark_eV": -4.6, "upper_mark_eV": -1.0}, "Ge 4s": {"electrons_per_atom": 1.4, "centre_eV": -9.68, "lower_mark_eV": -10.8, "upper_mark_eV": -5.1}, "Ge 4p": {"electrons_per_atom": 3.1, "centre_eV": -3.84, "lower_mark_eV": -5.7, "upper_mark_eV": -1.6}}, "states_at_the_fermi_level_per_eV_per_atom": 0.41, "mean_states_per_eV_per_atom_in_ranges_from_the_fermi_level": {"−1.5 to 0 eV": 0.5, "−0.3 to 0 eV": 0.35, "0 to 0.3 eV": 0.57, "0 to 1.5 eV": 0.88}, "shares_at_the_fermi_level_percent": {"Cr 3d": 65, "Zr 4d": 17, "Ge 4p": 10, "Ge 4s": 3, "the rest": 5}, "states_at_the_fermi_level_per_eV_per_atom_of_its_element": {"Zr 4d": 0.42, "Cr 3d": 0.53, "Ge 4s": 0.034, "Ge 4p": 0.12}}, "ground_state": {"method": "r²SCAN", "program": "our DFT code", "energy_above_hull_meV_per_atom": 91, "magnetic_order": "ferrimagnetic"}, "notes_on_the_results": {"notes": ["Within 1.5 eV of the Fermi level the density of states, per eV and atom and averaged over about 0.1 eV, is highest (1.29) at +0.75 eV. It stays above half of that from +0.23 to +1.18 eV. Within 1.5 eV of the Fermi level it is lowest (0.25) at −0.50 eV."]}, "run_times": {"this_property": ["Our DFT code, r²SCAN single point with density of states (12 atoms, 300 k-points, 1,620-point k-mesh for the density of states, spin-polarised): 31 s on 16 vCPUs (AMD EPYC)."]}}